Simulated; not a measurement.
{"material": "amorphous SiO₂/largely crystalline HfO₂ with an oxide layer of 50% Al and 50% Tc", "family": "dipole layers between amorphous silica and largely crystalline hafnia", "design": {"dopant": "Tc", "codopant": "Al", "share": 50}, "added_cations_1e14_per_cm2": {"Al": 3.63, "Tc": 3.63}, "method": "Learned potentials made this structure. NEP89 quenched the two films, and PET-MAD relaxed them, and then, with every mass set to 25 u, melted the middle of the stack at 5000 K, held it at 3200 K for 4.5 ps, cooled it to 1400 K in 9 ps and then to 100 K, and relaxed it. r²SCAN at 500 eV (PAW, Γ point, dipole correction) then relaxed it for up to 12 steps, towards 0.12 eV/Å. Atoms tagged 0 stayed where the potentials put them, and those tagged 2 moved as one body. The undoped stacks' and crystalline oxides' values were calculated beforehand in the DFT code, with the same PAW files. A threshold shift is the vacuum step of a blank, which is the same stack with a layer of HfO₂, less this stack's. In trials with Tc alone, no chain of bonds joined the silica to the hafnia in 8 of 11 cells. The shift of such a cell is that of two separate faces with the oxide between them, and not of a bonded gate stack.", "check_against_measurements": "This method missed its check: for six elements, differences between mean shifts were 0.32 V off, where 0.25 was allowed and predicting no change gives 0.44. That supports a large change's direction, and not its size. The other quantities are unchecked. Measured with Al alone, in other stacks: +40 mV for each 10¹⁴/cm² (Suarez-Segovia et al., IEEE Electron Device Letters), and +0.12 V for 0.56 nm of its oxide (Zheng et al., IEEE Transactions on Electron Devices, 2022). No measured shift was compared for Tc.", "limits": "There is no silicon channel, gate metal or fixed charge, and the layer was put at the interface by hand. The potentials have no explicit long-range electrostatics. PET-MAD's energies favour large dipoles more than r²SCAN's do, so it probably exaggerates differences between layers. The slab's free faces can set its gap. The melt's height is fixed by an assumed volume for each oxide, which the added thickness mostly repeats.", "note": "This is one small glass. Its step scatters from glass to glass by 0.6 to 1.2 V, depending on the layer, so only the mean of many is a prediction. A state's shares are as the DFT code divides it among the atoms, and another division would give other shares.", "zero_of_the_shifts": "The blank only adds HfO₂ to HfO₂, which should shift nothing, yet its vacuum step lies 0.26 ± 0.05 V from that of the stack with no layer, for an unknown cause. So the zero of these shifts is unsure by about that much, and those from the blank were mostly more negative than the measured ones.", "r2SCAN": {"vacuum_step_hafnia_less_silica_eV": -1.137, "slab_gap_eV": 1.234, "highest_filled_state_shares": {"Si": 0.0, "O": 0.95, "Hf": 0.05, "Al": 0.0, "Tc": 0.0}, "lowest_empty_state_shares": {"Si": 0.01, "O": 0.47, "Hf": 0.0, "Al": 0.01, "Tc": 0.51}, "threshold_shift_V": -0.646, "largest_force_left_eV_per_angstrom": 0.091, "dopants": {"Al": {"effective_coordination_number": 4.37, "oxygen_bond_angstrom": 1.804, "share_of_its_oxygens_on_Si": 0.19, "share_of_its_oxygens_on_Hf": 0.56}, "Tc": {"effective_coordination_number": 3.9, "oxygen_bond_angstrom": 1.732, "share_of_its_oxygens_on_Si": 0.12, "share_of_its_oxygens_on_Hf": 0.31}}, "Si_O_Si_bridges": 45, "oxygens_on_one_Si": 6, "O_O_bonds": 0}, "structure_from_the_learned_potentials": {"cell_angstrom": [10.5, 10.5, 31.0], "elements": "Si Si Si O O Si O Si O O O O O Si O Si O Si O O O Si O O Si O O O O O Si Si Si O Si Si O Si O O O O Si O Si O O O O O Si Si O O O Si Si O O O Si O O Si O O O O O O O O O O Hf O Hf Hf Hf O O Hf O O O O O O Hf Hf O Hf Hf O O Hf Hf O O Hf Hf Hf O O O Hf O Hf O Hf Hf O O O O O Hf O O Hf O O O O O O O O O O Hf O O O O O Hf O O Hf O O O Hf Al O Tc O O O Al O O O Tc Al O O O O O O Tc Al O O Tc O O O O O", "tags": "0111111110000101010111011111001000110011111001111100000000010000100101112111222211211221122121221212212121112212111211221111212112112221212222211111111111111111111111111111", "positions_angstrom": [[6.223, 4.49, 6.799], [6.09, 4.23, 9.891], [8.468, 2.526, 10.706], [2.58, 2.265, 11.357], [9.02, 7.317, 13.328], [1.52, 5.75, 10.876], [1.012, 5.014, 9.526], [0.032, 7.344, 12.763], [0.328, 5.965, 11.966], [4.187, 0.811, 6.148], [7.568, 8.087, 6.25], [6.368, 3.982, 8.327], [7.666, 4.291, 6.051], [4.99, 7.294, 12.692], [9.73, 7.758, 7.731], [3.159, 0.746, 11.648], [4.166, 2.169, 8.343], [7.505, 0.552, 12.457], [9.373, 4.705, 7.986], [8.641, 1.676, 12.074], [3.584, 0.65, 13.171], [2.519, 7.451, 14.701], [4.89, 8.663, 6.604], [1.085, 7.544, 13.986], [7.788, 8.186, 12.732], [6.38, 5.773, 10.163], [7.633, 7.822, 11.143], [6.977, 0.007, 11.009], [3.679, 10.112, 8.442], [10.27, 10.38, 7.459], [7.498, 0.183, 9.491], [9.988, 9.17, 8.473], [6.169, 7.696, 7.059], [6.127, 0.39, 8.624], [6.368, 7.362, 10.225], [3.558, 3.562, 11.542], [9.416, 6.224, 5.702], [9.2, 7.764, 6.196], [9.735, 3.451, 10.383], [2.628, 4.866, 11.649], [10.414, 1.491, 19.665], [0.198, 8.549, 11.667], [1.446, 8.723, 10.617], [8.571, 9.499, 9.15], [10.389, 3.931, 8.998], [5.042, 7.779, 11.134], [8.354, 1.556, 9.408], [7.102, 3.378, 10.815], [2.146, 7.242, 10.572], [8.162, 9.714, 13.099], [9.216, 4.729, 6.355], [3.746, 9.859, 6.822], [6.428, 7.874, 8.683], [5.076, 3.48, 6.194], [2.205, 9.547, 6.281], [0.645, 10.102, 6.126], [0.906, 2.618, 6.456], [0.977, 9.071, 9.093], [0.717, 1.18, 5.654], [4.596, 3.828, 10.338], [3.995, 2.358, 6.722], [5.842, 6.102, 6.761], [2.51, 2.918, 6.33], [4.596, 0.791, 9.105], [4.474, 0.782, 10.682], [0.59, 2.769, 8.076], [10.373, 3.712, 5.779], [2.279, 9.98, 11.178], [10.183, 8.895, 5.43], [3.677, 7.635, 13.559], [6.38, 1.163, 13.376], [4.448, 3.258, 12.923], [9.77, 4.706, 23.747], [6.104, 8.765, 19.843], [2.435, 4.908, 17.202], [0.168, 7.929, 16.995], [1.021, 0.571, 24.04], [6.27, 8.48, 25.137], [2.766, 3.233, 25.139], [6.27, 9.953, 23.748], [4.368, 4.703, 17.897], [9.696, 2.445, 21.489], [6.27, 1.981, 23.555], [0.985, 0.914, 21.941], [4.473, 6.075, 21.861], [4.518, 1.936, 25.512], [1.02, 1.941, 25.512], [2.693, 8.938, 19.946], [6.299, 2.155, 21.454], [9.77, 3.235, 25.14], [2.771, 9.956, 23.754], [9.747, 7.708, 21.529], [6.267, 3.232, 25.139], [6.879, 3.272, 19.764], [1.02, 7.189, 25.513], [9.773, 8.484, 25.141], [4.447, 10.044, 20.281], [2.77, 1.984, 23.554], [5.558, 2.053, 17.55], [4.52, 0.569, 24.039], [4.518, 5.818, 24.033], [7.811, 9.906, 20.013], [6.273, 7.23, 23.55], [4.544, 0.839, 21.919], [8.016, 1.937, 25.511], [1.124, 10.168, 20.4], [7.327, 4.295, 13.607], [2.734, 2.362, 21.36], [8.021, 7.186, 25.506], [1.019, 5.823, 24.037], [6.25, 7.361, 21.401], [1.016, 4.383, 25.566], [8.118, 6.082, 21.856], [4.584, 3.355, 21.322], [2.906, 3.254, 16.343], [4.518, 4.378, 25.561], [0.899, 4.974, 20.179], [1.0, 6.141, 21.855], [9.776, 1.986, 23.556], [2.771, 8.482, 25.139], [8.231, 0.761, 18.578], [6.105, 0.82, 19.881], [9.807, 9.376, 20.142], [8.091, 0.844, 21.649], [8.018, 4.379, 25.562], [6.352, 5.75, 20.109], [9.772, 9.956, 23.753], [4.501, 8.604, 21.727], [8.462, 2.862, 17.476], [6.269, 4.703, 23.747], [2.773, 7.495, 21.444], [2.574, 3.761, 19.765], [4.521, 7.184, 25.506], [2.769, 7.233, 23.553], [9.781, 7.235, 23.553], [7.915, 8.585, 21.652], [8.019, 5.818, 24.035], [1.056, 8.684, 21.827], [2.767, 4.706, 23.751], [8.02, 0.568, 24.04], [4.522, 9.626, 25.564], [8.018, 9.628, 25.565], [1.022, 9.632, 25.569], [4.419, 4.916, 20.01], [4.592, 3.198, 16.81], [4.558, 0.581, 15.487], [9.896, 1.968, 17.927], [10.302, 0.771, 16.833], [0.618, 3.135, 17.68], [5.62, 5.614, 15.26], [4.818, 1.657, 13.902], [0.804, 5.581, 18.146], [5.287, 3.055, 15.096], [2.77, 8.815, 15.666], [5.729, 4.521, 13.995], [6.939, 2.0, 18.515], [9.99, 6.682, 19.812], [8.825, 5.865, 17.047], [5.089, 5.648, 12.661], [4.15, 9.94, 17.965], [7.911, 3.394, 21.993], [2.646, 6.194, 15.684], [9.627, 7.021, 17.958], [7.808, 4.665, 20.669], [8.379, 8.14, 18.407], [2.793, 0.93, 19.99], [4.28, 9.602, 16.306], [9.498, 4.111, 20.181], [0.98, 3.427, 21.661], [6.346, 7.825, 13.418], [2.853, 6.216, 19.873], [5.577, 8.588, 16.085]]}, "structure_after_r2SCAN": {"cell_angstrom": [10.5, 10.5, 31.0], "elements": "Si Si Si O O Si O Si O O O O O Si O Si O Si O O O Si O O Si O O O O O Si Si Si O Si Si O Si O O O O Si O Si O O O O O Si Si O O O Si Si O O O Si O O Si O O O O O O O O O O Hf O Hf Hf Hf O O Hf O O O O O O Hf Hf O Hf Hf O O Hf Hf O O Hf Hf Hf O O O Hf O Hf O Hf Hf O O O O O Hf O O Hf O O O O O O O O O O Hf O O O O O Hf O O Hf O O O Hf Al O Tc O O O Al O O O Tc Al O O O O O O Tc Al O O Tc O O O O O", "tags": "0111111110000101010111011111001000110011111001111100000000010000100101112111222211211221122121221212212121112212111211221111212112112221212222211111111111111111111111111111", "positions_angstrom": [[6.223, 4.49, 6.799], [6.113, 4.24, 9.887], [8.463, 2.518, 10.692], [2.574, 2.312, 11.279], [9.008, 7.32, 13.322], [1.516, 5.757, 10.877], [1.029, 4.994, 9.535], [0.025, 7.335, 12.765], [0.302, 5.968, 11.939], [4.187, 0.811, 6.148], [7.568, 8.087, 6.25], [6.368, 3.982, 8.327], [7.666, 4.291, 6.051], [5.023, 7.201, 12.67], [9.73, 7.758, 7.731], [3.119, 0.786, 11.603], [4.166, 2.169, 8.343], [7.508, 0.559, 12.441], [9.373, 4.705, 7.986], [8.652, 1.671, 12.059], [3.503, 0.701, 13.136], [2.514, 7.223, 14.698], [4.89, 8.663, 6.604], [1.099, 7.487, 13.976], [7.781, 8.204, 12.738], [6.528, 5.755, 10.152], [7.63, 7.857, 11.147], [6.98, 0.016, 10.996], [3.679, 10.112, 8.442], [10.27, 10.38, 7.459], [7.503, 0.187, 9.478], [9.988, 9.17, 8.473], [6.169, 7.696, 7.059], [6.127, 0.39, 8.624], [6.402, 7.339, 10.214], [3.557, 3.598, 11.509], [9.416, 6.224, 5.702], [9.2, 7.764, 6.196], [9.714, 3.464, 10.376], [2.641, 4.909, 11.674], [10.343, 1.62, 19.458], [0.204, 8.556, 11.686], [1.434, 8.73, 10.62], [8.571, 9.499, 9.15], [10.389, 3.931, 8.998], [5.042, 7.676, 11.111], [8.366, 1.553, 9.392], [7.068, 3.325, 10.808], [2.133, 7.25, 10.569], [8.151, 9.729, 13.108], [9.216, 4.729, 6.355], [3.746, 9.859, 6.822], [6.428, 7.874, 8.683], [5.076, 3.48, 6.194], [2.205, 9.547, 6.281], [0.645, 10.102, 6.126], [0.906, 2.618, 6.456], [0.977, 9.071, 9.093], [0.717, 1.18, 5.654], [4.593, 3.922, 10.316], [3.995, 2.358, 6.722], [5.842, 6.102, 6.761], [2.51, 2.918, 6.33], [4.596, 0.791, 9.105], [4.468, 0.793, 10.682], [0.59, 2.769, 8.076], [10.373, 3.712, 5.779], [2.255, 10.011, 11.143], [10.183, 8.895, 5.43], [3.682, 7.368, 13.541], [6.362, 1.174, 13.33], [4.443, 3.252, 12.878], [9.646, 4.824, 23.586], [5.99, 8.833, 19.682], [2.226, 4.608, 17.223], [0.202, 8.148, 16.93], [0.897, 0.689, 23.88], [6.146, 8.597, 24.976], [2.642, 3.351, 24.979], [6.146, 10.071, 23.587], [4.277, 4.618, 17.758], [9.562, 2.547, 21.335], [6.146, 2.099, 23.394], [0.864, 1.037, 21.76], [4.37, 6.177, 21.703], [4.394, 2.054, 25.352], [0.896, 2.059, 25.352], [2.593, 9.023, 19.792], [6.168, 2.25, 21.298], [9.646, 3.353, 24.979], [2.647, 10.074, 23.593], [9.646, 7.828, 21.374], [6.143, 3.349, 24.978], [6.746, 3.352, 19.605], [0.896, 7.307, 25.352], [9.649, 8.602, 24.981], [4.342, 10.126, 20.148], [2.646, 2.101, 23.393], [5.508, 1.953, 17.379], [4.396, 0.687, 23.878], [4.394, 5.936, 23.872], [7.701, 9.972, 19.873], [6.149, 7.347, 23.39], [4.417, 0.958, 21.758], [7.892, 2.054, 25.35], [1.02, 10.257, 20.237], [7.375, 4.112, 13.663], [2.582, 2.453, 21.182], [7.897, 7.304, 25.345], [0.895, 5.94, 23.876], [6.137, 7.446, 21.247], [0.892, 4.501, 25.405], [7.98, 6.18, 21.684], [4.406, 3.449, 21.092], [2.838, 3.037, 16.273], [4.394, 4.495, 25.4], [0.73, 5.111, 20.036], [0.88, 6.264, 21.715], [9.652, 2.103, 23.395], [2.647, 8.6, 24.979], [8.17, 0.86, 18.472], [6.014, 0.889, 19.749], [9.699, 9.491, 20.006], [7.986, 0.961, 21.485], [7.894, 4.497, 25.401], [6.218, 5.832, 19.937], [9.648, 10.074, 23.592], [4.396, 8.707, 21.587], [8.305, 2.922, 17.298], [6.145, 4.821, 23.587], [2.665, 7.591, 21.297], [2.35, 3.864, 19.415], [4.397, 7.302, 25.345], [2.645, 7.351, 23.392], [9.657, 7.353, 23.393], [7.796, 8.691, 21.503], [7.895, 5.936, 23.874], [0.957, 8.806, 21.672], [2.643, 4.823, 23.59], [7.896, 0.686, 23.879], [4.398, 9.744, 25.404], [7.894, 9.746, 25.404], [0.898, 9.749, 25.409], [4.309, 5.016, 19.823], [4.503, 3.123, 16.741], [4.595, 0.412, 15.342], [9.754, 2.041, 17.741], [10.119, 0.836, 16.65], [0.474, 3.228, 17.419], [5.733, 5.569, 15.221], [4.791, 1.625, 13.849], [0.648, 5.696, 17.992], [5.256, 3.006, 15.054], [2.89, 8.588, 15.648], [5.785, 4.445, 13.99], [6.854, 2.059, 18.387], [9.899, 6.781, 19.677], [8.878, 6.089, 16.671], [5.308, 5.574, 12.614], [4.069, 9.974, 17.866], [7.775, 3.498, 21.837], [2.538, 5.958, 15.658], [9.648, 7.121, 17.746], [7.671, 4.758, 20.505], [8.359, 8.175, 18.272], [2.686, 1.03, 19.823], [4.323, 9.496, 16.259], [9.352, 4.196, 20.007], [0.864, 3.549, 21.47], [6.319, 7.855, 13.405], [2.739, 6.291, 19.743], [5.668, 8.53, 16.197]]}, "run_times": ["melt and quench of 2 cells with the learned potential PET-MAD, 64 runs (172 atoms): 3,551 to 6,414 s each on 4 vCPUs (AMD EPYC, Intel Xeon).", "r²SCAN relaxation, 128 runs (172 atoms): 168 to 1,793 s each on 16 vCPUs (AMD EPYC, Intel Xeon).", "HSE06 single point, 2 runs (172 atoms): 1,101 to 1,253 s each on 16 vCPUs (AMD EPYC, Intel Xeon)."]}